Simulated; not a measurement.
{"formula": "SrO3", "space_group": "Aea2", "property": "large polarons", "method": {"name": "r²SCAN, by Fröhlich's model and Feynman's solution of it, from the band masses, the Born charges and the vibrations at Γ", "program": "dft", "known_error": "In our tests on six simple semiconductors and halides, the electrons' coupling lay within 20% of the value that follows from measurements in five (listed by Devreese, arXiv:cond-mat/0004497) and was half of it in CuCl (whose measured phonon we took from memory), and holes, edges of d or f bands and compounds of Pb, Bi or Po weren't tested."}, "notes": ["Masses are in electron masses, at the polar phonons' energy from each band edge, and α is the Fröhlich coupling. The model leaves out short-range forces, which can trap a carrier whatever its α.", "Here k is in the reciprocal vectors of the cell that is given.", "The remaining notes are on the crystal's structure and ground state.", "The gap in r²SCAN is typically 20 to 30% too narrow, by our tests."], "caution": "Some of these results are doubtful; see the notes after them.", "structure": {"cell": {"a": 5.862, "b": 6.533, "c": 5.952}, "sites": [["Sr", "4a", 0, 0, 0], ["O", "4a", 0, 0, 0.4729], ["O", "8b", 0.1199, 0.1432, 0.6168]], "relaxed_in": "r²SCAN", "starting_structure": "a calculated one, made by putting other elements into a structure from the Materials Project or the Crystallography Open Database and relaxing it with the learned potential PET-OMat"}, "values": {"electron_frohlich_coupling": 5.61, "electron_polaron_binding_meV": null, "electron_polaron_mass_m_e": null, "hole_frohlich_coupling": 7.26, "hole_polaron_binding_meV": null, "hole_polaron_mass_m_e": null, "mean_longitudinal_polar_phonon_meV": 33}, "ground_state": {"method": "r²SCAN", "program": "dft", "energy_above_hull_meV_per_atom": 71, "magnetic_order": "none"}, "notes_on_the_results": {"notes": ["ε∞ is 2.86 and ε₀ is 8.94, and 1/ε∞ − 1/ε₀, as a mean over directions, is 0.233. The longitudinal polar modes that screen most lie between 11 and 48 meV. One mean stands for them only roughly.", "Electrons, at the zone-boundary point k = (0, 1, 0): the conductivity mass is 1.2, and α uses ⟨√m⟩² = 1.3. Summed over the polar modes, α is 5.61, and with a mean phonon of 33 meV the length √(ħ/2mω) is 9.5 Å. The polaron is bound by 204 meV, and its mass is 7.2. The polaron's binding and mass count as no value, since so strongly coupled a carrier may well trap itself and hop, which a large polaron's model doesn't describe.", "Holes, at the zone-boundary point k = (0, 1, 0): the conductivity mass is 2.1, and α uses ⟨√m⟩² = 2.1. Summed over the polar modes, α is 7.26, and with a mean phonon of 33 meV the length √(ħ/2mω) is 7.3 Å. The polaron is bound by 280 meV, and its mass is 37. The polaron's binding and mass count as no value, since so strongly coupled a carrier may well trap itself and hop, which a large polaron's model doesn't describe."]}, "run_times": {"this_property": ["r²SCAN DFPT Γ-point phonons, permittivity and Born charges with their ground state (8 atoms, 128 k-points, further k-points of its own for the field's response): 54 s on 4 vCPUs (Intel Xeon 6975P-C).", "r²SCAN single point with band energies (8 atoms, 96 k-points, bands at 56 k-points): 10 s on 4 vCPUs (AMD EPYC).", "Together these used 4.3 vCPU-minutes."]}}